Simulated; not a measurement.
{"formula": "Ba5Ag2F12", "space_group": "C2/m", "property": "phonon spectrum", "method": {"name": "harmonic phonons by finite displacements in r²SCAN", "program": "Our DFT code for the forces and phonopy 4.13 for the interpolation, with our own scripts for the force constants and sums", "known_error": "In our tests of r²SCAN, 11 of 136 crystals with a measured structure had an imaginary mode, and in 7 crystals whose lowest mode was at 20i to 73i cm⁻¹, VASP's lay within 9 cm⁻¹ of it."}, "notes": ["The force constants are from frozen waves at 6 distinct wavevectors, on a superlattice that is at least 13 Å across.", "The LO–TO splitting is from Born charges and ε∞ found by perturbation theory in our DFT code with r²SCAN.", "The optical frequencies at Γ are without the shift of the longitudinal modes.", "The zone's boundary is listed only where a wave doubles the cell.", "The dispersion's lines are in the reciprocal axes of the conventional cell, and run from Γ up to the wave that doubles the primitive cell. A point with * is interpolated, which is least sure for the lowest branches, and can make a real mode imaginary. At ζ = 0 the longitudinal modes have their shift for that direction.", "A negative frequency is an imaginary one.", "Wavevectors q are in the reciprocal axes of the conventional cell.", "The remaining notes are on the crystal's structure and ground state.", "r²SCAN puts Cu's and Ag's filled d levels too high, so such a compound's gap is typically 1 to 2 eV too narrow, and can close."], "caution": "Some of these results are doubtful; see the notes after them.", "values": {"has_imaginary_modes": true, "most_imaginary_frequency_cm-1": -53, "most_imaginary_at": "q = (0, 0, 1/2)", "highest_frequency_cm-1": 390, "optical_frequencies_at_gamma_cm-1": [-38, -35, 20, 44, 47, 51, 53, 61, 68, 74, 77, 81, 82, 84, 97, 102, 103, 109, 114, 114, 134, 134, 142, 149, 149, 158, 162, 169, 177, 178, 194, 200, 201, 202, 203, 210, 210, 212, 212, 220, 228, 238, 242, 257, 257, 258, 272, 273, 273, 298, 310, 333, 352, 357], "highest_longitudinal_frequency_at_gamma_cm-1": 390, "frequencies_at_zone_boundary_cm-1": {"q = (0, 0, 1/2)": [-53, -16, -14, 29, 37, 41, 44, 46, 49, 53, 63, 67, 72, 80, 81, 85, 95, 99, 104, 113, 116, 119, 123, 124, 134, 139, 143, 147, 149, 162, 167, 176, 177, 194, 195, 197, 200, 203, 207, 214, 222, 226, 228, 236, 243, 248, 256, 258, 271, 273, 277, 301, 308, 331, 346, 354, 359], "q = (1, 0, 1/2)": [-53, -27, 38, 39, 42, 45, 50, 52, 59, 62, 64, 67, 71, 76, 78, 79, 94, 97, 100, 104, 104, 107, 121, 122, 130, 137, 143, 145, 149, 166, 172, 179, 189, 193, 199, 199, 201, 205, 210, 212, 212, 214, 224, 235, 241, 242, 256, 264, 265, 271, 274, 305, 321, 324, 345, 359, 372], "q = (1, 0, 0)": [-47, -35, 31, 37, 39, 40, 41, 46, 59, 62, 63, 72, 74, 76, 79, 84, 85, 94, 99, 103, 103, 113, 115, 125, 137, 139, 144, 146, 156, 171, 172, 178, 190, 191, 197, 200, 200, 210, 210, 210, 214, 217, 225, 228, 240, 243, 256, 262, 264, 272, 275, 297, 321, 324, 342, 356, 375], "q = (1/2, 1/2, 0)": [-39, 28, 31, 32, 40, 48, 49, 50, 58, 61, 62, 68, 76, 84, 85, 90, 91, 96, 99, 103, 106, 111, 121, 124, 125, 132, 148, 150, 161, 173, 179, 184, 190, 194, 197, 200, 202, 202, 212, 216, 220, 222, 226, 228, 247, 249, 251, 258, 260, 275, 286, 290, 306, 322, 323, 349, 365], "q = (1/2, 1/2, 1/2)": [-24, 15, 20, 35, 37, 42, 46, 59, 61, 66, 70, 72, 78, 83, 87, 95, 96, 97, 102, 104, 111, 112, 120, 121, 124, 130, 133, 149, 155, 173, 179, 180, 184, 194, 198, 200, 202, 204, 212, 216, 216, 219, 226, 235, 246, 250, 251, 256, 262, 281, 289, 306, 307, 317, 318, 353, 359]}, "dispersion_cm-1": {"(ζ, 0, 0)": {"ζ = 0": [-38, -35, 0, 0, 0, 40, 44, 47, 51, 53, 61, 68, 77, 78, 81, 82, 84, 97, 102, 103, 109, 114, 114, 134, 134, 142, 149, 150, 161, 162, 169, 178, 189, 194, 201, 202, 202, 203, 210, 212, 212, 220, 224, 228, 242, 243, 257, 257, 267, 273, 273, 293, 298, 333, 345, 352, 391], "ζ = 1/2*": [-44, -34, 20, 23, 34, 44, 47, 48, 50, 54, 57, 72, 74, 78, 84, 85, 87, 92, 95, 100, 108, 112, 123, 129, 134, 141, 145, 147, 158, 167, 171, 178, 189, 195, 197, 199, 202, 205, 209, 212, 216, 218, 226, 226, 242, 242, 256, 256, 269, 274, 276, 291, 311, 329, 342, 355, 384], "ζ = 1": [-47, -35, 31, 37, 39, 40, 41, 46, 59, 62, 63, 72, 74, 76, 79, 84, 85, 94, 99, 103, 103, 113, 115, 125, 137, 139, 144, 146, 156, 171, 172, 178, 190, 191, 197, 200, 200, 210, 210, 210, 214, 217, 225, 228, 240, 243, 256, 262, 264, 272, 275, 297, 321, 324, 342, 356, 375]}, "(0, ζ, 0)": {"ζ = 0": [-38, 0, 0, 0, 19, 20, 44, 51, 53, 60, 68, 74, 77, 79, 81, 82, 84, 100, 102, 103, 114, 114, 118, 134, 134, 142, 149, 149, 158, 163, 169, 177, 189, 194, 201, 201, 202, 209, 210, 212, 212, 219, 220, 238, 242, 247, 257, 258, 272, 273, 273, 298, 310, 324, 333, 352, 357], "ζ = 1/2*": [-41, 28, 32, 34, 40, 48, 50, 59, 59, 59, 66, 68, 74, 78, 83, 86, 95, 96, 96, 98, 104, 112, 118, 125, 134, 137, 148, 149, 159, 173, 177, 183, 193, 194, 198, 199, 203, 204, 212, 214, 217, 220, 229, 229, 246, 250, 253, 254, 262, 277, 282, 291, 307, 319, 328, 349, 362], "ζ = 1": [-47, -35, 31, 37, 39, 40, 41, 46, 59, 62, 63, 72, 74, 76, 79, 84, 85, 94, 99, 103, 103, 113, 115, 125, 137, 139, 144, 146, 156, 171, 172, 178, 190, 191, 197, 200, 200, 210, 210, 210, 214, 217, 225, 228, 240, 243, 256, 262, 264, 272, 275, 297, 321, 324, 342, 356, 375]}, "(0, 0, ζ)": {"ζ = 0": [-38, -35, 0, 0, 0, 27, 44, 47, 51, 54, 61, 68, 75, 77, 81, 84, 85, 97, 102, 108, 109, 114, 115, 134, 134, 142, 149, 149, 161, 162, 169, 177, 178, 194, 201, 202, 203, 209, 210, 212, 212, 220, 228, 238, 242, 253, 257, 257, 272, 273, 273, 298, 301, 333, 348, 352, 361], "ζ = 1/4*": [-49, -22, 11, 19, 23, 32, 44, 49, 49, 60, 63, 66, 71, 74, 78, 86, 93, 98, 108, 110, 114, 115, 118, 127, 137, 139, 146, 146, 157, 162, 168, 177, 178, 194, 198, 199, 203, 205, 206, 215, 219, 223, 228, 237, 243, 249, 257, 258, 271, 273, 276, 300, 304, 332, 347, 353, 360], "ζ = 1/2": [-53, -16, -14, 29, 37, 41, 44, 46, 49, 53, 63, 67, 72, 80, 81, 85, 95, 99, 104, 113, 116, 119, 123, 124, 134, 139, 143, 147, 149, 162, 167, 176, 177, 194, 195, 197, 200, 203, 207, 214, 222, 226, 228, 236, 243, 248, 256, 258, 271, 273, 277, 301, 308, 331, 346, 354, 359]}}, "density_of_states": {"bin_width_cm-1": 20, "percent_of_modes": [1, 5, 7, 9, 8, 7, 6, 5, 5, 7, 10, 5, 7, 4, 2, 3, 3, 2, 1, 0], "percent_imaginary": 2.5}, "mean_frequency_cm-1": null, "zero_point_energy_meV_per_atom": null, "vibrational_entropy_J_per_K_mol_atoms": null, "isochoric_heat_capacity_J_per_K_mol_atoms": null}, "structure": {"cell": {"a": 13.906, "b": 6.626, "c": 8.566, "beta": 106.61}, "sites": [["Ag", "4g", 0, 0.2127, 0], ["Ba", "2c", 0, 0, 0.5], ["Ba", "4i", 0.3029, 0, 0.1599], ["Ba", "4i", 0.3223, 0, 0.6556], ["F", "4i", 0.06, 0, 0.2462], ["F", "4i", 0.492, 0, 0.2121], ["F", "8j", 0.1598, 0.2469, 0.5835], ["F", "8j", 0.1735, 0.2858, 0.0849]], "relaxed_in": "r²SCAN", "starting_structure": "a calculated one from the Alexandria database"}, "ground_state": {"method": "r²SCAN", "program": "our DFT code", "energy_above_hull_meV_per_atom": 97, "magnetic_order": "none"}, "notes_on_the_results": {"notes": ["There are imaginary modes at 6 of the 6 wavevectors that were calculated. The lowest calculated mode is 53i cm⁻¹ at q = (0, 0, 1/2). It has 75% of its kinetic energy on F and 24% on Ba, and moves the atoms mostly along b. F moves furthest. So the crystal would distort at 0 K, unless zero-point motion prevents it. Heat can make such a structure stable, which harmonic phonons can't show.", "The sums over the modes don't count as values, since they need every mode to be real. With every imaginary mode, which is 2.5% of all, taken as a real one of the same size, the sums over the zone give a mean frequency of 163 cm⁻¹, a zero-point energy of 30.2 meV per atom, and at 298 K an entropy of 37.3 and a heat capacity of 23.4 J/(K·mol of atoms)."]}, "run_times": {"this_property": ["Our DFT code, r²SCAN single point (19 atoms, 48 k-points): 37 s on 4 vCPUs (Intel Xeon).", "Our DFT code, r²SCAN single point, 152 runs: from 8 s (19 atoms, 48 k-points) to 56 s (38 atoms, 24 k-points) on 16 vCPUs, summing to 73 min.", "Our DFT code, r²SCAN DFPT permittivity and Born charges with their ground state (19 atoms, 30 k-points, further k-points of its own for the field's response): 40 s on 16 vCPUs (Intel Xeon).", "phonopy, phonon spectrum and thermal properties from given force constants (19 atoms): 18 s on 4 vCPUs (Intel Xeon).", "phonopy, phonon density of states from given force constants (19 atoms): 7 s on 4 vCPUs (Intel Xeon).", "phonopy, phonon dispersion from given force constants (19 atoms): 2 s on 4 vCPUs (Intel Xeon).", "Together these used 20 vCPU-hours."]}}